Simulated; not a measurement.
{"formula": "SrAgAs", "space_group": "P-62m", "property": "plasma frequency and Fermi velocity", "method": {"name": "r²SCAN", "program": "The DFT code and BoltzTraP2 26.3.1", "known_error": "In our tests on 28 metals, its plasma frequencies missed the measured ones by 13% in the median and were mostly too high, most of all in the magnets Fe and FeSn, at 1.7 and 2.6 times the measured."}, "caution": "Some of these results are doubtful; see the notes after them.", "values": {"plasma_frequency_eV": null, "rms_fermi_velocity_1e5_m_per_s": null, "resistivity_times_mean_free_path_1e-16_ohm_m2": null}, "structure": {"cell": {"a": 7.446, "c": 4.469}, "sites": [["Sr", "3f", 0.4148, 0, 0], ["Ag", "3g", 0.755, 0, 0.5], ["As", "1a", 0, 0, 0], ["As", "2d", "1/3", "2/3", 0.5]], "relaxed_in": "r²SCAN", "starting_structure": "a calculated one from the Open Quantum Materials Database"}, "ground_state": {"method": "r²SCAN", "program": "dft", "energy_above_hull_meV_per_atom": 48, "magnetic_order": "none"}, "notes_on_the_results": {"notes": ["BoltzTraP2 interpolated the bands from 9828 irreducible k-points. The sums over the Fermi surface are at 300 K, without spin–orbit coupling. The plasma frequency is Drude's, unscreened. All electrons are taken to have one mean free path λ, which isn't calculated. Correlations that make electrons heavier are left out. The figures below failed a check, so they are only a guide, and aren't given as values.", "The plasma frequency is 0.23 eV in the ab plane and 0.35 along c, with a root mean square of 0.27. The root-mean-square velocity is 4.35 × 10⁵ m/s. On their own k-mesh, these sums have 0.004 states per eV and atom at the Fermi level.", "The resistivity times λ is 4600 × 10⁻¹⁶ Ω m² in the ab plane and 1900 along c, with a harmonic mean of 3100. A product of over 999 isn't given as a value, since it is only rough, and the k-mesh's noise can make it far too low.", "With under 0.02 states per eV and atom at the Fermi level the sums are unsure, since the k-meshes may miss or misjudge such small pockets of carriers. The valence and conduction bands overlap by next to nothing, if at all, so the number of carriers depends strongly on the temperature.", "These figures aren't settled: between the two densest k-meshes that were used, the lowest, the middle and the highest plasma frequency differ by 0.02, 0.02 and 0.02 eV, and their root mean square by 7%.", "The remaining notes are on the crystal's structure and ground state.", "The crystal lies 48 meV per atom above another structure of this formula, a measured one (COD 7209311) in space group P6_3/mmc.", "The ground state's bands, in r²SCAN, touch or overlap only slightly, and that functional can close a real gap."]}, "run_times": {"this_property": ["r²SCAN single point with band energies, 2 runs (9 atoms, 175 k-points): 22 s (bands at 48 k-points) and 33 s (bands at 96 k-points) on 4 vCPUs (Intel Xeon).", "r²SCAN single point with band energies, 19 runs (9 atoms, 175 k-points): from 9 s (bands at 320 k-points) to 60 s (bands at 1,404 k-points) on 16 vCPUs (AMD EPYC), summing to 11 min.", "BoltzTraP2, band interpolation and Boltzmann transport, 5 runs (9 atoms, 3 bands): from 3 s (48 irreducible k-points) to 18 s (1,344 irreducible k-points) on 4 vCPUs (AMD EPYC), summing to 32 s.", "BoltzTraP2, band interpolation and Boltzmann transport, 2 runs (9 atoms, 3 bands): 74 s (3,600 irreducible k-points) and 12 min (9,828 irreducible k-points) on 32 vCPUs.", "Together these used 10 vCPU-hours."]}}